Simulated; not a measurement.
{"formula": "C3H5N2NaO4S", "space_group": "P2_1/c", "property": "band gap under pressure", "method": {"name": "r²SCAN+rVV10, from cells of slightly less and more volume with the shape and atoms relaxed, at 0 K", "program": "dft", "known_error": "In our tests of r²SCAN on nine mostly stiff crystals without moments, the gap's dE/d ln V was on average 1.0 eV from the measured one and its dE/dP 7 meV per GPa, though a soft crystal's error per GPa can be many times that."}, "notes": ["Its molecules, chains or layers are only weakly bound to one another, so the modulus, and any slope per GPa, is rough.", "The remaining notes are on the crystal's structure and ground state.", "The gap in r²SCAN+rVV10 is typically 20 to 30% too narrow, by our tests."], "caution": "Some of these results are doubtful; see the notes after them.", "structure": {"cell": {"a": 10.268, "b": 6.893, "c": 10.064, "beta": 116.43}, "sites": [["Na", "4e", 0.0058, 0.0168, 0.2644], ["C", "4e", 0.3527, 0.7038, 0.5949], ["C", "4e", 0.4107, 0.7156, 0.0045], ["C", "4e", 0.466, 0.6005, 0.7027], ["O", "4e", 0.0832, 0.7481, 0.9219], ["O", "4e", 0.1528, 0.5483, 0.643], ["O", "4e", 0.1584, 0.2266, 0.9183], ["O", "4e", 0.176, 0.6013, 0.1656], ["N", "4e", 0.4193, 0.125, 0.8251], ["N", "4e", 0.4498, 0.2356, 0.946], ["H", "4e", 0.1517, 0.1721, 1.0041], ["H", "4e", 0.2627, 0.2403, 0.9484], ["H", "4e", 0.3207, 0.0565, 0.7706], ["H", "4e", 0.3556, 0.6254, 0.9079], ["H", "4e", 0.4714, 0.512, 0.793], ["S", "4e", 0.178, 0.7274, 0.58]], "relaxed_in": "r²SCAN+rVV10", "starting_structure": "a measured one from the Crystallography Open Database"}, "values": {"gap_slope_with_pressure_meV_per_GPa": -18.1, "gap_slope_with_log_volume_eV": 0.42, "least_direct_gap_slope_with_log_volume_eV": 0.63, "hydrostatic_bulk_modulus_GPa": 23.0}, "ground_state": {"method": "r²SCAN+rVV10", "program": "dft", "energy_above_hull_meV_per_atom": 185, "band_gap_eV": 5.26, "magnetic_order": "none"}, "notes_on_the_results": {"notes": ["With 2% less and more volume (steps of 0.02 in ln V), and the shape and atoms relaxed, the pressure changes by +0.50 and −0.42 GPa, which is a bulk modulus of 23.0 GPa. Each 1% of volume changes a by 0.12%, b by 0.56% and c by 0.19%, and the angles too.", "The r²SCAN+rVV10 gap changes by −9 meV when squeezed and by +7 meV when stretched, so dE/d ln V is 0.42 eV and dE/dP is −18.1 meV per GPa.", "The least direct gap changes by −13 meV when squeezed and by +12 meV when stretched, so its dE/d ln V is 0.63 eV and its dE/dP is −27.4 meV per GPa.", "A slope of under 1 eV in the volume is within the method's error, so even its sign is unsure.", "The remaining notes are on the crystal's structure and ground state.", "Its volume ends 5% smaller than in the measured structure from which it began. The calculation leaves out thermal and zero-point expansion."]}, "run_times": {"this_property": ["r²SCAN+rVV10 relaxation in a fixed cell, 9 runs (64 atoms, 72 k-points): from 16 s (1 step) to 98 s (10 steps) on 16 vCPUs, summing to 11 min.", "r²SCAN+rVV10 single point with band energies, 3 runs (64 atoms, bands at 45 k-points): from 20 s (24 k-points) to 47 s (16 k-points) on 16 vCPUs, summing to 92 s.", "Together these used 3.2 vCPU-hours."]}}